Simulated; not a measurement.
{"material": "amorphous SiO₂/largely crystalline HfO₂ with an oxide layer of 50% Dy and 50% In, at 3.6×10¹⁴ cations/cm²", "family": "thinner and thicker dipole layers between amorphous silica and largely crystalline hafnia", "design": {"dopant": "Dy", "codopant": "In", "share": 50, "cations": 4}, "added_cations_1e14_per_cm2": {"Dy": 1.81, "In": 1.81}, "method": "Learned potentials made this structure. NEP89 quenched the two films, and PET-MAD relaxed them, and then, with every mass set to 25 u, melted the middle of the stack at 5000 K, held it at 3200 K for 4.5 ps, cooled it to 1400 K in 9 ps and then to 100 K, and relaxed it. r²SCAN in our DFT code at 500 eV (PAW, Γ point, dipole correction) then relaxed it for up to 12 steps, towards 0.12 eV/Å. Atoms tagged 0 stayed where the potentials put them, and those tagged 2 moved as one body. The undoped stacks' and crystalline oxides' values were calculated beforehand in our DFT code, with the same PAW files. A threshold shift is the vacuum step of a blank, which is the same stack with a layer of HfO₂, less this stack's. The learned potential is poor for open 4f shells, so it melted Y in place of Dy, and only the DFT relaxation tells the two apart. There Dy is trivalent, with its 4f electrons held in the core, so their levels are left out of the gap. The blank's layer has as many cations as this one. What HSE06 adds to the blank is taken from a blank with eight. No cell was tested for whether bonds still join the silica to the hafnia.", "check_against_measurements": "At this dose the method failed its check. With La, Al and Y, mean shifts from the blank were 0.165 V off, where predicting no shift gives 0.166, though the three came out in the measured order. From the stack with no layer, which wasn't the check's zero, they were 0.05 V off. The measured values were interpolated or scaled from other doses, and the other elements and quantities are unchecked at this one. Measured with Dy alone, in other stacks: about −0.25 V from a 1 nm cap, of which an unknown share reached the interface (Van Elshocht et al., Journal of Vacuum Science and Technology B 27, 209, 2009). No measured shift was compared for In.", "limits": "There is no silicon channel, gate metal or fixed charge, and the layer was put at the interface by hand. The potentials have no explicit long-range electrostatics. PET-MAD's energies favour large dipoles more than r²SCAN's do, so it probably exaggerates differences between layers. The slab's free faces can set its gap. The melt's height is fixed by an assumed volume for each oxide, which the added thickness mostly repeats.", "note": "This is one small glass. Its step scatters from glass to glass by 0.6 to 1.2 V, depending on the layer, so only the mean of many is a prediction. A state's shares are as our DFT code divides it among the atoms, and another division would give other shares.", "caution": "Some of these results are doubtful; see the notes after them.", "zero_of_the_shifts": "The blank only adds HfO₂ to HfO₂, which should shift nothing, yet its vacuum step lies 0.21 ± 0.05 V from that of the stack with no layer, for an unknown cause. So the zero of these shifts is unsure by about that much, and those from the blank were mostly more negative than the measured ones. This layer's mean shift is negative from the blank and positive from the stack with no layer, so the calculation doesn't show which way it moves a threshold.", "threshold_shift_of_all_cells_V": {"mean": -0.118, "standard_error": 0.064, "cells": 128, "mean_from_the_stack_with_no_layer": 0.095}, "r2SCAN": {"vacuum_step_hafnia_less_silica_eV": -1.27, "slab_gap_eV": 3.415, "highest_filled_state_shares": {"O": 0.95, "Si": 0.0, "Hf": 0.05, "In": 0.0, "Dy": 0.0}, "lowest_empty_state_shares": {"O": 0.52, "Si": 0.03, "Hf": 0.07, "In": 0.36, "Dy": 0.02}, "threshold_shift_V": -0.39, "largest_force_left_eV_per_angstrom": 0.08, "dopants": {"Dy": {"effective_coordination_number": 4.97, "oxygen_bond_angstrom": 2.271, "share_of_its_oxygens_on_Si": 0.8, "share_of_its_oxygens_on_Hf": 0.3}, "In": {"effective_coordination_number": 4.73, "oxygen_bond_angstrom": 2.139, "share_of_its_oxygens_on_Si": 0.33, "share_of_its_oxygens_on_Hf": 0.67}}, "Si_O_Si_bridges": 41, "oxygens_on_one_Si": 14, "O_O_bonds": 0}, "structure_from_the_learned_potentials": {"cell_angstrom": [10.5, 10.5, 28.0], "elements": "O Si O O O O Si O O O Si O O O Si O O Si O Si O Si O O O Si O Si Si O Si Si O O O O Si O O O O O Si O O O O O Si Si Si Si O O O O O O O O Si O O Si Si Si O O Si O Si O O Hf O Hf Hf Hf Hf O Hf O Hf Hf O O Hf O Hf O Hf O Hf O O Hf O O O Hf O Hf O O O O O O O O O O Hf O O O O O O O O O O O Hf Hf Hf O Hf O O Hf O O O O Hf O Hf O Hf O O O In Dy O In O O O O O Dy", "tags": "0101000010011010010001010111010000100011110111101101010110111110100100111122112212211212121122221111122122211221212221111222122111121211122221211111111111", "positions_angstrom": [[2.121, 7.28, 5.292], [6.281, 9.428, 9.797], [10.264, 1.556, 8.027], [4.402, 7.561, 18.29], [2.691, 8.242, 7.781], [8.355, 8.876, 6.846], [4.831, 10.38, 6.176], [0.05, 10.174, 6.066], [9.598, 3.854, 9.122], [6.27, 8.581, 8.414], [0.687, 0.964, 6.803], [4.896, 9.121, 10.604], [1.243, 2.513, 10.052], [10.127, 7.461, 5.663], [0.291, 7.081, 11.14], [0.096, 8.623, 8.079], [5.405, 4.219, 6.442], [5.845, 4.749, 10.045], [1.073, 3.748, 7.632], [0.381, 2.865, 8.786], [3.674, 9.359, 5.597], [8.992, 4.522, 10.428], [3.021, 3.514, 5.769], [7.581, 8.944, 10.649], [0.8, 4.905, 5.308], [4.655, 4.846, 12.877], [1.717, 4.053, 12.28], [8.625, 6.702, 16.735], [0.868, 6.426, 5.876], [7.446, 4.967, 10.177], [1.425, 3.586, 6.056], [3.498, 0.993, 8.398], [4.831, 1.484, 5.702], [4.603, 10.494, 7.768], [6.443, 0.584, 9.841], [6.742, 6.724, 6.685], [9.913, 8.779, 6.616], [4.023, 2.496, 8.0], [3.51, 0.953, 9.98], [9.392, 10.069, 16.572], [8.355, 9.51, 13.147], [9.136, 3.389, 11.579], [6.857, 8.356, 6.928], [5.085, 5.351, 11.374], [1.268, 6.785, 12.457], [4.387, 3.255, 12.918], [9.78, 5.861, 10.918], [1.055, 6.288, 7.494], [1.789, 5.318, 13.202], [6.502, 5.161, 15.48], [1.317, 7.613, 8.384], [8.779, 9.49, 11.588], [0.813, 2.128, 5.653], [0.915, 0.608, 15.706], [2.126, 0.716, 7.546], [4.416, 9.112, 13.18], [5.991, 9.812, 17.064], [6.137, 9.443, 5.932], [5.612, 3.101, 10.226], [1.369, 7.266, 9.95], [4.158, 9.963, 11.781], [7.112, 1.961, 12.134], [3.394, 5.715, 13.454], [5.452, 5.758, 7.055], [5.966, 1.679, 10.93], [3.242, 7.932, 6.264], [4.287, 6.706, 6.448], [4.916, 0.936, 12.006], [4.372, 2.923, 6.457], [5.309, 5.519, 8.662], [8.792, 1.91, 12.084], [5.472, 5.444, 16.718], [6.228, 1.778, 17.98], [9.391, 0.026, 14.552], [2.576, 3.459, 20.687], [4.327, 4.873, 21.173], [3.854, 6.844, 16.494], [9.594, 3.829, 18.576], [4.326, 10.12, 21.186], [6.081, 5.985, 20.893], [6.216, 8.528, 18.603], [9.575, 3.455, 20.691], [0.826, 4.87, 21.173], [2.717, 8.828, 18.648], [2.739, 5.109, 16.822], [2.576, 0.733, 20.89], [0.961, 8.983, 16.232], [4.325, 8.746, 22.658], [4.302, 0.892, 17.329], [7.822, 3.497, 22.646], [2.628, 3.678, 18.355], [4.324, 4.606, 19.086], [9.577, 2.204, 22.275], [2.576, 8.707, 20.703], [4.323, 3.501, 22.644], [0.828, 10.118, 21.186], [0.925, 5.222, 14.561], [7.743, 6.196, 15.458], [2.452, 1.634, 18.234], [0.607, 1.233, 17.483], [0.949, 9.918, 18.516], [7.828, 4.871, 21.176], [0.826, 6.305, 22.704], [0.42, 9.178, 14.244], [4.327, 1.062, 22.703], [6.074, 3.46, 20.689], [6.074, 8.708, 20.703], [0.873, 4.746, 19.102], [7.706, 4.45, 18.941], [0.827, 1.06, 22.705], [0.829, 3.499, 22.644], [1.754, 7.39, 17.586], [2.577, 7.452, 22.282], [4.219, 2.927, 17.178], [7.832, 6.304, 22.706], [9.576, 0.728, 20.895], [6.079, 0.733, 20.892], [5.904, 4.991, 13.96], [2.532, 10.144, 11.981], [7.649, 9.955, 19.042], [9.194, 1.902, 18.042], [9.578, 5.983, 20.888], [9.575, 8.704, 20.702], [4.326, 6.306, 22.702], [5.896, 3.793, 18.114], [7.825, 10.118, 21.188], [6.077, 2.208, 22.274], [6.872, 3.619, 15.917], [0.872, 5.692, 16.446], [0.714, 3.326, 17.17], [7.365, 0.537, 15.171], [2.577, 2.209, 22.272], [4.362, 10.065, 19.072], [2.575, 5.985, 20.888], [5.205, 7.651, 15.383], [4.681, 0.915, 15.303], [7.724, 0.528, 17.386], [7.827, 1.059, 22.708], [9.578, 7.451, 22.282], [0.827, 8.746, 22.658], [6.078, 7.454, 22.284], [2.988, 9.685, 16.812], [7.822, 8.745, 22.66], [10.002, 7.441, 16.242], [2.261, 8.576, 13.398], [2.566, 2.156, 11.596], [10.048, 8.491, 11.37], [5.637, 9.55, 14.907], [9.443, 5.335, 17.198], [7.664, 7.392, 17.814], [2.249, 7.572, 15.236], [9.401, 1.75, 13.561], [9.17, 0.568, 11.219], [5.996, 2.297, 14.317]]}, "structure_after_r2SCAN": {"cell_angstrom": [10.5, 10.5, 28.0], "elements": "O Si O O O O Si O O O Si O O O Si O O Si O Si O Si O O O Si O Si Si O Si Si O O O O Si O O O O O Si O O O O O Si Si Si Si O O O O O O O O Si O O Si Si Si O O Si O Si O O Hf O Hf Hf Hf Hf O Hf O Hf Hf O O Hf O Hf O Hf O Hf O O Hf O O O Hf O Hf O O O O O O O O O O Hf O O O O O O O O O O O Hf Hf Hf O Hf O O Hf O O O O Hf O Hf O Hf O O O In Dy O In O O O O O Dy", "tags": "0101000010011010010001010111010000100011110111101101010110111110100100111122112212211212121122221111122122211221212221111222122111121211122221211111111111", "positions_angstrom": [[2.121, 7.28, 5.292], [6.262, 9.449, 9.774], [10.264, 1.556, 8.027], [4.313, 7.632, 18.134], [2.691, 8.242, 7.781], [8.355, 8.876, 6.846], [4.831, 10.38, 6.176], [0.05, 10.174, 6.066], [9.591, 3.851, 9.102], [6.27, 8.581, 8.414], [0.687, 0.964, 6.803], [4.864, 9.142, 10.546], [1.247, 2.505, 10.039], [10.127, 7.461, 5.663], [0.257, 7.108, 11.102], [0.096, 8.623, 8.079], [5.405, 4.219, 6.442], [5.825, 4.75, 10.03], [1.073, 3.748, 7.632], [0.381, 2.865, 8.786], [3.674, 9.359, 5.597], [8.971, 4.551, 10.387], [3.021, 3.514, 5.769], [7.569, 8.961, 10.604], [0.8, 4.905, 5.308], [4.566, 4.839, 12.806], [1.624, 4.048, 12.265], [8.515, 6.738, 16.588], [0.868, 6.426, 5.876], [7.422, 4.975, 10.158], [1.425, 3.586, 6.056], [3.498, 0.993, 8.398], [4.831, 1.484, 5.702], [4.603, 10.494, 7.768], [6.429, 0.602, 9.798], [6.742, 6.724, 6.685], [9.913, 8.779, 6.616], [4.023, 2.496, 8.0], [3.515, 0.934, 9.987], [9.334, 10.136, 16.485], [8.316, 9.546, 13.074], [9.122, 3.43, 11.544], [6.857, 8.356, 6.928], [5.029, 5.36, 11.327], [1.206, 6.79, 12.424], [4.3, 3.249, 12.823], [9.733, 5.908, 10.852], [1.055, 6.288, 7.494], [1.699, 5.323, 13.174], [6.44, 5.175, 15.376], [1.317, 7.613, 8.384], [8.766, 9.523, 11.528], [0.813, 2.128, 5.653], [0.806, 0.698, 15.543], [2.126, 0.716, 7.546], [4.332, 9.142, 13.07], [5.905, 9.85, 16.908], [6.137, 9.443, 5.932], [5.596, 3.11, 10.185], [1.374, 7.266, 9.944], [4.09, 10.021, 11.674], [7.096, 1.995, 12.073], [3.314, 5.69, 13.421], [5.452, 5.758, 7.055], [5.944, 1.691, 10.886], [3.242, 7.932, 6.264], [4.287, 6.706, 6.448], [4.927, 0.938, 11.98], [4.372, 2.923, 6.457], [5.309, 5.519, 8.662], [8.77, 1.948, 12.021], [5.392, 5.465, 16.592], [6.125, 1.819, 17.859], [9.342, 0.085, 14.474], [2.462, 3.56, 20.523], [4.212, 4.974, 21.009], [3.779, 6.87, 16.355], [9.477, 3.887, 18.428], [4.212, 10.222, 21.022], [5.966, 6.086, 20.729], [6.123, 8.587, 18.456], [9.461, 3.557, 20.527], [0.712, 4.972, 21.009], [2.64, 8.888, 18.505], [2.647, 5.151, 16.698], [2.462, 0.834, 20.726], [0.863, 9.016, 16.135], [4.211, 8.848, 22.494], [4.201, 0.948, 17.179], [7.708, 3.599, 22.482], [2.529, 3.724, 18.211], [4.213, 4.685, 18.935], [9.463, 2.306, 22.111], [2.461, 8.808, 20.539], [4.209, 3.602, 22.48], [0.713, 10.22, 21.022], [0.819, 5.25, 14.518], [7.648, 6.246, 15.298], [2.348, 1.685, 18.062], [0.492, 1.286, 17.327], [0.866, 9.979, 18.362], [7.714, 4.972, 21.012], [0.712, 6.406, 22.54], [0.349, 9.211, 14.155], [4.213, 1.163, 22.539], [5.959, 3.562, 20.525], [5.96, 8.81, 20.539], [0.758, 4.862, 18.914], [7.602, 4.529, 18.807], [0.713, 1.162, 22.541], [0.715, 3.601, 22.48], [1.668, 7.448, 17.47], [2.462, 7.553, 22.118], [4.133, 2.983, 17.055], [7.718, 6.406, 22.543], [9.462, 0.829, 20.731], [5.964, 0.835, 20.729], [5.823, 4.955, 13.873], [2.465, 10.214, 11.926], [7.55, 10.014, 18.887], [9.078, 1.969, 17.884], [9.464, 6.084, 20.725], [9.46, 8.806, 20.538], [4.212, 6.407, 22.538], [5.798, 3.835, 18.02], [7.711, 10.22, 21.024], [5.963, 2.31, 22.11], [6.832, 3.646, 15.822], [0.773, 5.739, 16.4], [0.617, 3.373, 17.053], [7.305, 0.598, 15.063], [2.463, 2.311, 22.108], [4.263, 10.146, 18.913], [2.461, 6.086, 20.724], [5.124, 7.674, 15.243], [4.601, 0.957, 15.169], [7.623, 0.6, 17.247], [7.713, 1.161, 22.544], [9.464, 7.552, 22.118], [0.712, 8.848, 22.494], [5.964, 7.555, 22.12], [2.893, 9.747, 16.667], [7.708, 8.846, 22.496], [9.9, 7.488, 16.155], [2.191, 8.614, 13.306], [2.521, 2.162, 11.627], [10.046, 8.537, 11.311], [5.551, 9.578, 14.768], [9.303, 5.356, 17.033], [7.55, 7.427, 17.665], [2.174, 7.612, 15.131], [9.374, 1.8, 13.497], [9.154, 0.604, 11.16], [5.938, 2.326, 14.216]]}, "notes_on_the_results": {"known_limit": "Where our DFT code holds a lanthanide's 4f shell in the core, it uses pslibrary's PAW files with an added f projector. That projector was set by agreement with VASP, so a repeat in VASP isn't wholly independent. "}, "run_times": ["melt and quench of 2 cells with the learned potential PET-MAD, 64 runs (154 atoms): 1,740 to 5,097 s each on 4 vCPUs (AMD EPYC, Intel Xeon).", "r²SCAN relaxation in our DFT code, 128 runs (154 atoms): 79 to 1,364 s each on 16 vCPUs (AMD EPYC, Intel Xeon).", "HSE06 single point in our DFT code, 4 runs (154 atoms): 399 to 471 s each on 16 vCPUs (AMD EPYC)."]}